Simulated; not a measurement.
{"material": "monolayer WSi₂N₄ on Sn(100)", "family": "contacts to monolayer semiconductors", "design": {"channel": "WSi2N4", "contact": "Sn", "face": null}, "system": "monolayer WSi₂N₄ on Sn(100)", "channel": "WSi₂N₄", "contact": "Sn", "contact_structure": "white tin", "contact_face": "(100)", "method": "One unstrained sheet on a slab of the contact, relaxed in r²SCAN+rVV10 by our DFT code, with 0.1 eV of Gaussian smearing, from a structure that the learned potential PET-MAD had chosen and relaxed. The free sheet's HSE06 band edges, with spin–orbit shifts from r²SCAN in VASP, are placed by the electrostatic potential at the sheet's innermost atoms. The values are the cells' weighted mean.", "check_against_measurements": {"summary": "Against published spectra of 18 monolayers on clean conductors (such as those of Bruix et al.), hole barriers were 0.20 eV off (root mean square, and 0.64 at worst), and the change from one channel to another 0.13 eV off, while three monolayer transistors' electron barriers (Xing et al. and Liu et al.) were 0.16 to 0.63 eV under the calculated ones. The change from one contact to another is much less sure: in those spectra it was 0.23 eV off, no better than predicting no change (0.20), and in devices, mostly of thicker flakes that were calculated as one sheet, it was 0.34 eV off against 0.42, a gain that rests on one laboratory's series, with only 5 of 14 large calculated changes measured at half their size or more. One more measured contact gave no result, as its relaxation didn't settle. A later comparison, with one spectrum each of MoSSe, WSSe, PtTe₂, phosphorene, arsenene and PbI₂ (such as that of Sakano et al.), was worse: their hole barriers were 0.38 eV off (0.73 for phosphorene), and a change of channel 0.41 eV, against 0.73 for predicting none. Beyond those, only the dichalcogenides of Mo and W, PtSe₂, InSe and GaSe were compared. The other properties, the metallic compounds and most of the other contacts weren't.", "properties": {"electron barrier": {"bar": "missed, with an error of 0.23 eV in a change of contact in spectra, against 0.20 for predicting no change, though it met the bar in devices and, over all the spectra, for a change of channel", "least_change_taken_as_resolved": "0.45 eV"}, "hole barrier": {"bar": "missed, with an error of 0.23 eV in a change of contact in spectra, against 0.20 for predicting no change, though it met the bar in devices and, over all the spectra, for a change of channel", "least_change_taken_as_resolved": "0.45 eV"}}, "failed": {"a barrier's change between two contacts, against spectra": "an error in a change of 0.23 eV, against a bar of 0.40 and 0.20 for predicting no change, though it beat that against devices"}}, "limits": "This is an ideal, clean and static contact to an undoped sheet, unlike a metal that is evaporated straight onto one. The free sheet's edges are moved rigidly, which leaves out the contact's screening of the gap and the mixing of their states. Barriers read from transistors can be far lower. Only pure Fe, Co and Ni have spin, and no charge density wave is looked for. The sheet can shift one thin slab's work function by up to about 0.3 eV.", "definitions": "The electron barrier is the sheet's conduction edge less the Fermi level, and the hole barrier the Fermi level less its valence edge. The spacing is between the two facing planes of atoms. The work of separation parts the two without letting either relax.", "free_sheet": {"structure": "MoSi₂N₄ type (α₁)", "lattice_A": [2.892, 2.892], "ionisation_energy_eV": 5.548, "electron_affinity_eV": 2.854}, "values": {"electron_barrier_eV": 1.107, "hole_barrier_eV": 1.587, "work_function_of_slab_underside_eV": 4.236, "vacuum_level_change_on_adding_sheet_eV": -0.278, "rigid_work_of_separation_J_per_m2": 0.323, "spacing_between_outer_planes_A": 3.563}, "cells": [{"contact_thickness": "4 planes", "contact_strains": [0.0356, -0.0295], "area_A2": 130.36, "weight": 0.5, "values": {"electron_barrier_eV": 1.087, "hole_barrier_eV": 1.607, "work_function_of_slab_underside_eV": 4.197, "vacuum_level_change_on_adding_sheet_eV": -0.26, "rigid_work_of_separation_J_per_m2": 0.326, "spacing_between_outer_planes_A": 3.557}, "largest_force_eV_per_A": 0.021, "structure_from_learned_potential": {"cell_A": [[8.676, 0.0, 0.0], [0.0, 15.027, 0.0], [0.0, 0.0, 33.179]], "symbols": ["W", "N", "Si", "N", "N", "Si", "N", "W", "N", "Si", "N", "N", "Si", "N", "W", "N", "Si", "N", "N", "Si", "N", "W", "N", "Si", "N", "N", "Si", "N", "W", "N", "Si", "N", "N", "Si", "N", "W", "N", "Si", "N", "N", "Si", "N", "W", "N", "Si", "N", "N", "Si", "N", "W", "N", "Si", "N", "N", "Si", "N", "W", "N", "Si", "N", "N", "Si", "N", "W", "N", "Si", "N", "N", "Si", "N", "W", "N", "Si", "N", "N", "Si", "N", "W", "N", "Si", "N", "N", "Si", "N", "W", "N", "Si", "N", "N", "Si", "N", "W", "N", "Si", "N", "N", "Si", "N", "W", "N", "Si", "N", "N", "Si", "N", "W", "N", "Si", "N", "N", "Si", "N", "W", "N", "Si", "N", "N", "Si", "N", "W", "N", "Si", "N", "N", "Si", "N", "Sn", "Sn", "Sn", "Sn", "Sn", "Sn", "Sn", "Sn", "Sn", "Sn", "Sn", "Sn", "Sn", "Sn", "Sn", "Sn", "Sn", "Sn", "Sn", "Sn", "Sn", "Sn", "Sn", "Sn", "Sn", "Sn", "Sn", "Sn", "Sn", "Sn", "Sn", "Sn", "Sn", "Sn", "Sn", "Sn", "Sn", "Sn", "Sn", "Sn", "Sn", "Sn", "Sn", "Sn", "Sn", "Sn", "Sn", "Sn", "Sn", "Sn", "Sn", "Sn", "Sn", "Sn", "Sn", "Sn"], "positions_A": [[7.492, 8.137, 22.674], [7.491, 9.806, 23.944], [7.491, 9.804, 25.67], [8.937, 8.97, 26.178], [7.492, 9.806, 21.404], [7.492, 9.807, 19.679], [8.939, 8.971, 19.176], [10.384, 8.136, 22.674], [10.383, 9.806, 23.944], [10.382, 9.804, 25.671], [11.829, 8.97, 26.178], [10.383, 9.806, 21.405], [10.385, 9.804, 19.681], [11.831, 8.971, 19.177], [8.937, 10.641, 22.675], [8.937, 12.31, 23.945], [8.937, 12.308, 25.671], [10.383, 11.474, 26.179], [8.938, 12.311, 21.405], [8.94, 12.31, 19.681], [10.386, 11.475, 19.177], [7.492, 13.145, 22.675], [7.491, 14.815, 23.945], [7.491, 14.813, 25.671], [8.937, 13.978, 26.179], [7.491, 14.815, 21.406], [7.494, 14.816, 19.682], [8.939, 13.98, 19.178], [13.276, 8.137, 22.674], [13.274, 9.806, 23.944], [13.274, 9.804, 25.67], [14.721, 8.97, 26.178], [13.276, 9.807, 21.403], [13.276, 9.807, 19.679], [14.722, 8.972, 19.174], [11.83, 10.64, 22.675], [11.828, 12.31, 23.945], [11.828, 12.308, 25.671], [13.275, 11.474, 26.179], [11.83, 12.31, 21.406], [11.831, 12.309, 19.683], [13.277, 11.477, 19.173], [10.383, 13.145, 22.676], [10.382, 14.815, 23.945], [10.382, 14.813, 25.671], [11.829, 13.979, 26.179], [10.384, 14.815, 21.405], [10.384, 14.816, 19.682], [11.83, 13.98, 19.178], [8.938, 15.65, 22.675], [8.937, 17.32, 23.945], [8.937, 17.318, 25.671], [10.383, 16.483, 26.179], [8.938, 17.32, 21.405], [8.939, 17.32, 19.682], [10.384, 16.485, 19.175], [7.492, 18.154, 22.674], [7.491, 19.824, 23.944], [7.491, 19.822, 25.67], [8.937, 18.988, 26.178], [7.492, 19.824, 21.403], [7.493, 19.822, 19.679], [8.941, 18.989, 19.173], [14.721, 10.641, 22.674], [14.72, 12.31, 23.945], [14.72, 12.308, 25.671], [16.167, 11.474, 26.178], [14.721, 12.311, 21.404], [14.724, 12.312, 19.68], [16.169, 11.477, 19.176], [13.276, 13.146, 22.676], [13.275, 14.815, 23.945], [13.274, 14.813, 25.671], [14.721, 13.979, 26.179], [13.276, 14.815, 21.405], [13.277, 14.816, 19.682], [14.723, 13.982, 19.175], [11.83, 15.65, 22.676], [11.829, 17.319, 23.944], [11.828, 17.318, 25.671], [13.275, 16.483, 26.179], [11.83, 17.319, 21.404], [11.831, 17.319, 19.679], [13.276, 16.484, 19.175], [10.384, 18.154, 22.675], [10.383, 19.824, 23.944], [10.382, 19.822, 25.671], [11.829, 18.988, 26.178], [10.383, 19.824, 21.404], [10.388, 19.824, 19.681], [11.832, 18.989, 19.177], [8.938, 20.659, 22.675], [8.937, 22.328, 23.944], [8.936, 22.326, 25.67], [10.383, 21.492, 26.178], [8.937, 22.328, 21.403], [8.939, 22.328, 19.679], [10.385, 21.494, 19.175], [14.721, 15.65, 22.675], [14.721, 17.32, 23.944], [14.72, 17.318, 25.671], [16.167, 16.483, 26.179], [14.721, 17.32, 21.404], [14.723, 17.317, 19.68], [16.17, 16.485, 19.178], [13.275, 18.154, 22.674], [13.275, 19.824, 23.944], [13.274, 19.822, 25.67], [14.721, 18.988, 26.178], [13.276, 19.824, 21.403], [13.278, 19.823, 19.678], [14.724, 18.988, 19.174], [11.83, 20.658, 22.674], [11.829, 22.328, 23.944], [11.828, 22.326, 25.67], [13.275, 21.492, 26.178], [11.83, 22.328, 21.403], [11.833, 22.328, 19.679], [13.277, 21.493, 19.173], [14.721, 20.659, 22.674], [14.72, 22.328, 23.943], [14.72, 22.326, 25.67], [16.167, 21.492, 26.178], [14.722, 22.328, 21.402], [14.721, 22.329, 19.678], [16.168, 21.493, 19.17], [0.127, 0.103, 15.706], [2.606, 2.27, 15.7], [5.067, 4.423, 15.7], [1.357, 8.724, 15.704], [7.565, 6.562, 15.722], [3.859, 10.851, 15.703], [6.326, 13.007, 15.692], [2.329, 5.811, 15.708], [4.818, 7.937, 15.715], [7.296, 10.103, 15.692], [3.6, 14.399, 15.695], [1.123, 12.233, 15.695], [6.084, 1.533, 15.69], [8.539, 3.651, 15.713], [3.097, 13.952, 12.794], [5.576, 1.072, 12.794], [8.055, 3.219, 12.794], [4.337, 7.512, 12.794], [1.858, 5.366, 12.794], [6.816, 9.659, 12.794], [0.619, 11.805, 12.794], [5.576, 4.829, 12.793], [8.055, 6.976, 12.793], [1.858, 9.122, 12.793], [6.815, 13.416, 12.793], [4.336, 11.269, 12.793], [0.618, 0.536, 12.793], [3.097, 2.683, 12.793], [6.195, 12.878, 9.886], [8.674, 15.024, 9.886], [2.477, 2.144, 9.886], [7.434, 6.438, 9.886], [4.955, 4.291, 9.886], [1.237, 8.584, 9.886], [3.716, 10.731, 9.886], [8.673, 3.755, 9.885], [2.476, 5.901, 9.885], [4.955, 8.048, 9.885], [1.237, 12.341, 9.885], [7.434, 10.195, 9.885], [3.716, 14.488, 9.885], [6.194, 1.608, 9.885], [0.617, 11.803, 7.001], [3.095, 13.95, 7.001], [5.574, 1.07, 7.001], [1.856, 5.363, 7.001], [8.053, 3.217, 7.001], [4.335, 7.51, 7.001], [6.814, 9.656, 7.001], [3.095, 2.68, 7.0], [5.574, 4.827, 7.0], [8.052, 6.974, 7.0], [4.334, 11.267, 7.0], [1.856, 9.12, 7.0], [6.813, 13.414, 7.0], [0.616, 0.534, 7.0]]}, "structure_after_dft": {"cell_A": [[8.676, 0.0, 0.0], [0.0, 15.027, 0.0], [0.0, 0.0, 33.179]], "symbols": ["W", "N", "Si", "N", "N", "Si", "N", "W", "N", "Si", "N", "N", "Si", "N", "W", "N", "Si", "N", "N", "Si", "N", "W", "N", "Si", "N", "N", "Si", "N", "W", "N", "Si", "N", "N", "Si", "N", "W", "N", "Si", "N", "N", "Si", "N", "W", "N", "Si", "N", "N", "Si", "N", "W", "N", "Si", "N", "N", "Si", "N", "W", "N", "Si", "N", "N", "Si", "N", "W", "N", "Si", "N", "N", "Si", "N", "W", "N", "Si", "N", "N", "Si", "N", "W", "N", "Si", "N", "N", "Si", "N", "W", "N", "Si", "N", "N", "Si", "N", "W", "N", "Si", "N", "N", "Si", "N", "W", "N", "Si", "N", "N", "Si", "N", "W", "N", "Si", "N", "N", "Si", "N", "W", "N", "Si", "N", "N", "Si", "N", "W", "N", "Si", "N", "N", "Si", "N", "Sn", "Sn", "Sn", "Sn", "Sn", "Sn", "Sn", "Sn", "Sn", "Sn", "Sn", "Sn", "Sn", "Sn", "Sn", "Sn", "Sn", "Sn", "Sn", "Sn", "Sn", "Sn", "Sn", "Sn", "Sn", "Sn", "Sn", "Sn", "Sn", "Sn", "Sn", "Sn", "Sn", "Sn", "Sn", "Sn", "Sn", "Sn", "Sn", "Sn", "Sn", "Sn", "Sn", "Sn", "Sn", "Sn", "Sn", "Sn", "Sn", "Sn", "Sn", "Sn", "Sn", "Sn", "Sn", "Sn"], "positions_A": [[7.481, 8.124, 22.683], [7.48, 9.793, 23.933], [7.48, 9.793, 25.667], [8.926, 8.958, 26.161], [7.481, 9.793, 21.432], [7.481, 9.794, 19.698], [8.928, 8.959, 19.208], [10.373, 8.124, 22.683], [10.372, 9.793, 23.933], [10.372, 9.793, 25.668], [11.818, 8.958, 26.161], [10.373, 9.793, 21.432], [10.374, 9.794, 19.698], [11.82, 8.959, 19.207], [8.927, 10.628, 22.683], [8.926, 12.297, 23.933], [8.926, 12.297, 25.667], [10.372, 11.462, 26.161], [8.927, 12.298, 21.432], [8.927, 12.298, 19.698], [10.374, 11.463, 19.208], [7.481, 13.132, 22.683], [7.481, 14.802, 23.933], [7.48, 14.802, 25.667], [8.926, 13.967, 26.161], [7.481, 14.802, 21.432], [7.482, 14.803, 19.699], [8.927, 13.968, 19.208], [13.264, 8.124, 22.683], [13.264, 9.793, 23.933], [13.264, 9.793, 25.667], [14.71, 8.958, 26.161], [13.265, 9.794, 21.432], [13.265, 9.794, 19.698], [14.711, 8.959, 19.208], [11.819, 10.628, 22.683], [11.818, 12.297, 23.933], [11.818, 12.297, 25.668], [13.264, 11.462, 26.161], [11.819, 12.298, 21.433], [11.82, 12.298, 19.699], [13.266, 11.464, 19.208], [10.373, 13.132, 22.683], [10.372, 14.802, 23.933], [10.372, 14.802, 25.667], [11.818, 13.967, 26.161], [10.373, 14.802, 21.432], [10.373, 14.803, 19.699], [11.819, 13.968, 19.208], [8.927, 15.637, 22.683], [8.927, 17.306, 23.933], [8.926, 17.306, 25.668], [10.372, 16.471, 26.161], [8.927, 17.307, 21.432], [8.928, 17.307, 19.699], [10.373, 16.472, 19.208], [7.481, 18.141, 22.683], [7.48, 19.811, 23.933], [7.48, 19.811, 25.668], [8.926, 18.976, 26.161], [7.481, 19.811, 21.433], [7.481, 19.811, 19.7], [8.928, 18.977, 19.208], [14.71, 10.628, 22.683], [14.71, 12.298, 23.933], [14.71, 12.297, 25.667], [16.156, 11.462, 26.161], [14.71, 12.298, 21.432], [14.712, 12.299, 19.699], [16.157, 11.464, 19.208], [13.264, 13.132, 22.683], [13.264, 14.802, 23.933], [13.264, 14.802, 25.667], [14.71, 13.967, 26.161], [13.264, 14.802, 21.432], [13.266, 14.804, 19.699], [14.711, 13.969, 19.208], [11.818, 15.637, 22.683], [11.818, 17.306, 23.933], [11.818, 17.306, 25.667], [13.264, 16.471, 26.161], [11.819, 17.307, 21.432], [11.82, 17.308, 19.697], [13.265, 16.472, 19.208], [10.373, 18.141, 22.683], [10.373, 19.811, 23.933], [10.372, 19.811, 25.668], [11.818, 18.976, 26.161], [10.373, 19.811, 21.432], [10.374, 19.812, 19.699], [11.819, 18.977, 19.207], [8.927, 20.646, 22.683], [8.926, 22.315, 23.933], [8.926, 22.315, 25.668], [10.372, 21.48, 26.161], [8.927, 22.315, 21.433], [8.928, 22.316, 19.7], [10.373, 21.482, 19.208], [14.71, 15.637, 22.683], [14.71, 17.306, 23.933], [14.71, 17.306, 25.667], [16.156, 16.471, 26.161], [14.711, 17.307, 21.432], [14.711, 17.307, 19.698], [16.158, 16.473, 19.208], [13.264, 18.141, 22.682], [13.264, 19.811, 23.933], [13.264, 19.811, 25.667], [14.71, 18.976, 26.161], [13.265, 19.811, 21.432], [13.265, 19.812, 19.698], [14.712, 18.977, 19.208], [11.819, 20.646, 22.683], [11.818, 22.315, 23.933], [11.818, 22.315, 25.668], [13.264, 21.48, 26.161], [11.819, 22.316, 21.432], [11.82, 22.317, 19.698], [13.265, 21.481, 19.207], [14.71, 20.646, 22.683], [14.71, 22.315, 23.933], [14.71, 22.315, 25.668], [16.156, 21.48, 26.161], [14.711, 22.315, 21.432], [14.71, 22.316, 19.699], [16.157, 21.481, 19.208], [0.125, 0.096, 15.651], [2.601, 2.246, 15.657], [5.07, 4.388, 15.652], [1.34, 8.683, 15.651], [7.542, 6.534, 15.651], [3.821, 10.832, 15.648], [6.316, 12.981, 15.648], [2.363, 5.806, 15.652], [4.834, 7.951, 15.654], [7.311, 10.097, 15.65], [3.608, 14.39, 15.648], [1.115, 12.239, 15.651], [6.095, 1.512, 15.652], [8.568, 3.658, 15.653], [3.097, 13.952, 12.774], [5.576, 1.072, 12.774], [8.055, 3.219, 12.774], [4.337, 7.512, 12.774], [1.858, 5.366, 12.774], [6.816, 9.659, 12.774], [0.619, 11.805, 12.774], [5.576, 4.829, 12.773], [8.055, 6.976, 12.773], [1.858, 9.122, 12.773], [6.815, 13.416, 12.773], [4.336, 11.269, 12.773], [0.618, 0.536, 12.773], [3.097, 2.683, 12.773], [6.195, 12.878, 9.854], [8.674, 15.024, 9.854], [2.477, 2.144, 9.854], [7.434, 6.438, 9.854], [4.955, 4.291, 9.854], [1.237, 8.584, 9.854], [3.716, 10.731, 9.854], [8.673, 3.755, 9.853], [2.476, 5.901, 9.853], [4.955, 8.048, 9.853], [1.237, 12.341, 9.853], [7.434, 10.195, 9.853], [3.716, 14.488, 9.853], [6.194, 1.608, 9.853], [0.617, 11.803, 7.007], [3.095, 13.95, 7.007], [5.574, 1.07, 7.007], [1.856, 5.363, 7.007], [8.053, 3.217, 7.007], [4.335, 7.51, 7.007], [6.814, 9.656, 7.007], [3.095, 2.68, 7.006], [5.574, 4.827, 7.006], [8.052, 6.974, 7.006], [4.334, 11.267, 7.006], [1.856, 9.12, 7.006], [6.813, 13.414, 7.006], [0.616, 0.534, 7.006]]}}, {"contact_thickness": "5 planes", "contact_strains": [0.0356, -0.0295], "area_A2": 130.36, "weight": 0.5, "values": {"electron_barrier_eV": 1.126, "hole_barrier_eV": 1.568, "work_function_of_slab_underside_eV": 4.275, "vacuum_level_change_on_adding_sheet_eV": -0.296, "rigid_work_of_separation_J_per_m2": 0.32, "spacing_between_outer_planes_A": 3.569}, "largest_force_eV_per_A": 0.028, "structure_from_learned_potential": {"cell_A": [[8.676, 0.0, 0.0], [0.0, 15.027, 0.0], [0.0, 0.0, 36.106]], "symbols": ["W", "N", "Si", "N", "N", "Si", "N", "W", "N", "Si", "N", "N", "Si", "N", "W", "N", "Si", "N", "N", "Si", "N", "W", "N", "Si", "N", "N", "Si", "N", "W", "N", "Si", "N", "N", "Si", "N", "W", "N", "Si", "N", "N", "Si", "N", "W", "N", "Si", "N", "N", "Si", "N", "W", "N", "Si", "N", "N", "Si", "N", "W", "N", "Si", "N", "N", "Si", "N", "W", "N", "Si", "N", "N", "Si", "N", "W", "N", "Si", "N", "N", "Si", "N", "W", "N", "Si", "N", "N", "Si", "N", "W", "N", "Si", "N", "N", "Si", "N", "W", "N", "Si", "N", "N", "Si", "N", "W", "N", "Si", "N", "N", "Si", "N", "W", "N", "Si", "N", "N", "Si", "N", "W", "N", "Si", "N", "N", "Si", "N", "W", "N", "Si", "N", "N", "Si", "N", "Sn", "Sn", "Sn", "Sn", "Sn", "Sn", "Sn", "Sn", "Sn", "Sn", "Sn", "Sn", "Sn", "Sn", "Sn", "Sn", "Sn", "Sn", "Sn", "Sn", "Sn", "Sn", "Sn", "Sn", "Sn", "Sn", "Sn", "Sn", "Sn", "Sn", "Sn", "Sn", "Sn", "Sn", "Sn", "Sn", "Sn", "Sn", "Sn", "Sn", "Sn", "Sn", "Sn", "Sn", "Sn", "Sn", "Sn", "Sn", "Sn", "Sn", "Sn", "Sn", "Sn", "Sn", "Sn", "Sn", "Sn", "Sn", "Sn", "Sn", "Sn", "Sn", "Sn", "Sn", "Sn", "Sn", "Sn", "Sn", "Sn", "Sn"], "positions_A": [[0.352, 0.253, 25.601], [0.352, 1.922, 26.871], [0.351, 1.92, 28.598], [1.798, 1.086, 29.106], [0.352, 1.923, 24.331], [0.355, 1.922, 22.607], [1.8, 1.088, 22.103], [3.244, 0.253, 25.602], [3.243, 1.922, 26.871], [3.243, 1.92, 28.598], [4.69, 1.086, 29.106], [3.245, 1.923, 24.331], [3.246, 1.924, 22.607], [4.691, 1.088, 22.103], [1.798, 2.758, 25.602], [1.797, 4.427, 26.871], [1.797, 4.425, 28.598], [3.244, 3.591, 29.106], [1.798, 4.428, 24.331], [1.802, 4.428, 22.608], [3.246, 3.593, 22.103], [0.352, 5.262, 25.602], [0.351, 6.931, 26.871], [0.351, 6.929, 28.597], [1.798, 6.095, 29.105], [0.352, 6.931, 24.33], [0.352, 6.932, 22.607], [1.798, 6.097, 22.098], [6.136, 0.253, 25.602], [6.135, 1.922, 26.871], [6.135, 1.92, 28.598], [7.581, 1.086, 29.106], [6.136, 1.923, 24.331], [6.137, 1.921, 22.606], [7.584, 1.088, 22.102], [4.69, 2.758, 25.602], [4.689, 4.427, 26.871], [4.689, 4.425, 28.598], [6.135, 3.59, 29.106], [4.69, 4.427, 24.331], [4.693, 4.427, 22.606], [6.138, 3.591, 22.103], [3.244, 5.262, 25.601], [3.243, 6.932, 26.87], [3.243, 6.929, 28.597], [4.689, 6.095, 29.105], [3.243, 6.931, 24.329], [3.247, 6.931, 22.604], [4.692, 6.096, 22.1], [1.798, 7.766, 25.601], [1.797, 9.435, 26.871], [1.797, 9.434, 28.597], [3.244, 8.599, 29.105], [1.798, 9.436, 24.33], [1.8, 9.434, 22.605], [3.245, 8.6, 22.1], [0.352, 10.271, 25.601], [0.351, 11.94, 26.871], [0.351, 11.938, 28.598], [1.798, 11.104, 29.105], [0.352, 11.94, 24.33], [0.356, 11.94, 22.605], [1.801, 11.105, 22.102], [7.582, 2.757, 25.602], [7.581, 4.427, 26.871], [7.581, 4.425, 28.598], [9.027, 3.59, 29.106], [7.582, 4.427, 24.332], [7.583, 4.425, 22.609], [9.031, 3.592, 22.101], [6.136, 5.262, 25.601], [6.135, 6.932, 26.871], [6.135, 6.929, 28.597], [7.581, 6.095, 29.105], [6.136, 6.931, 24.33], [6.136, 6.932, 22.606], [7.583, 6.095, 22.101], [4.69, 7.766, 25.6], [4.689, 9.436, 26.871], [4.689, 9.434, 28.597], [6.135, 8.599, 29.105], [4.69, 9.436, 24.33], [4.691, 9.435, 22.605], [6.137, 8.601, 22.102], [3.244, 10.27, 25.601], [3.243, 11.94, 26.871], [3.243, 11.938, 28.598], [4.69, 11.104, 29.105], [3.245, 11.94, 24.331], [3.246, 11.938, 22.608], [4.693, 11.105, 22.1], [1.798, 12.775, 25.601], [1.797, 14.444, 26.871], [1.797, 14.442, 28.598], [3.244, 13.608, 29.106], [1.799, 14.444, 24.33], [1.801, 14.445, 22.606], [3.246, 13.609, 22.1], [7.581, 7.766, 25.601], [7.581, 9.436, 26.871], [7.581, 9.434, 28.597], [9.027, 8.599, 29.105], [7.582, 9.436, 24.33], [7.582, 9.437, 22.606], [9.028, 8.601, 22.102], [6.136, 10.271, 25.601], [6.135, 11.94, 26.871], [6.135, 11.938, 28.597], [7.581, 11.104, 29.105], [6.136, 11.941, 24.331], [6.138, 11.941, 22.607], [7.584, 11.107, 22.102], [4.69, 12.775, 25.602], [4.689, 14.444, 26.871], [4.689, 14.442, 28.598], [6.136, 13.608, 29.106], [4.69, 14.444, 24.331], [4.691, 14.446, 22.608], [6.138, 13.611, 22.099], [7.582, 12.775, 25.601], [7.581, 14.444, 26.871], [7.581, 14.442, 28.598], [9.027, 13.608, 29.106], [7.581, 14.444, 24.33], [7.585, 14.445, 22.606], [9.03, 13.61, 22.102], [0.133, 0.121, 18.642], [2.629, 2.271, 18.624], [5.096, 4.425, 18.625], [1.367, 8.714, 18.626], [7.576, 6.568, 18.636], [3.842, 10.864, 18.626], [6.324, 13.011, 18.628], [2.348, 5.797, 18.635], [4.822, 7.954, 18.637], [7.296, 10.094, 18.621], [3.576, 14.381, 18.623], [1.094, 12.231, 18.62], [6.07, 1.515, 18.614], [8.548, 3.646, 18.636], [3.097, 13.952, 15.717], [5.576, 1.072, 15.717], [8.055, 3.219, 15.717], [4.337, 7.512, 15.717], [1.858, 5.366, 15.717], [6.816, 9.659, 15.717], [0.619, 11.805, 15.717], [5.576, 4.829, 15.717], [8.055, 6.976, 15.717], [1.858, 9.122, 15.717], [6.815, 13.416, 15.717], [4.336, 11.269, 15.717], [0.618, 0.536, 15.717], [3.097, 2.683, 15.717], [6.195, 12.878, 12.808], [8.674, 15.024, 12.808], [2.477, 2.144, 12.808], [7.434, 6.438, 12.808], [4.955, 4.291, 12.808], [1.237, 8.584, 12.808], [3.716, 10.731, 12.808], [8.673, 3.755, 12.808], [2.476, 5.901, 12.808], [4.955, 8.048, 12.808], [1.237, 12.341, 12.808], [7.434, 10.195, 12.808], [3.716, 14.488, 12.808], [6.194, 1.608, 12.808], [0.617, 11.803, 9.883], [3.095, 13.95, 9.883], [5.574, 1.07, 9.883], [1.856, 5.363, 9.883], [8.053, 3.217, 9.883], [4.335, 7.51, 9.883], [6.814, 9.656, 9.883], [3.095, 2.68, 9.882], [5.574, 4.827, 9.882], [8.052, 6.974, 9.882], [4.334, 11.267, 9.882], [1.856, 9.12, 9.882], [6.813, 13.414, 9.882], [0.616, 0.534, 9.882], [3.714, 10.729, 7.001], [6.193, 12.875, 7.001], [8.672, 15.022, 7.001], [4.953, 4.289, 7.001], [2.475, 2.142, 7.001], [7.432, 6.436, 7.001], [1.235, 8.582, 7.001], [6.192, 1.606, 7.0], [8.671, 3.753, 7.0], [2.474, 5.899, 7.0], [7.432, 10.192, 7.0], [4.953, 8.046, 7.0], [1.235, 12.339, 7.0], [3.714, 14.486, 7.0]]}, "structure_after_dft": {"cell_A": [[8.676, 0.0, 0.0], [0.0, 15.027, 0.0], [0.0, 0.0, 36.106]], "symbols": ["W", "N", "Si", "N", "N", "Si", "N", "W", "N", "Si", "N", "N", "Si", "N", "W", "N", "Si", "N", "N", "Si", "N", "W", "N", "Si", "N", "N", "Si", "N", "W", "N", "Si", "N", "N", "Si", "N", "W", "N", "Si", "N", "N", "Si", "N", "W", "N", "Si", "N", "N", "Si", "N", "W", "N", "Si", "N", "N", "Si", "N", "W", "N", "Si", "N", "N", "Si", "N", "W", "N", "Si", "N", "N", "Si", "N", "W", "N", "Si", "N", "N", "Si", "N", "W", "N", "Si", "N", "N", "Si", "N", "W", "N", "Si", "N", "N", "Si", "N", "W", "N", "Si", "N", "N", "Si", "N", "W", "N", "Si", "N", "N", "Si", "N", "W", "N", "Si", "N", "N", "Si", "N", "W", "N", "Si", "N", "N", "Si", "N", "W", "N", "Si", "N", "N", "Si", "N", "Sn", "Sn", "Sn", "Sn", "Sn", "Sn", "Sn", "Sn", "Sn", "Sn", "Sn", "Sn", "Sn", "Sn", "Sn", "Sn", "Sn", "Sn", "Sn", "Sn", "Sn", "Sn", "Sn", "Sn", "Sn", "Sn", "Sn", "Sn", "Sn", "Sn", "Sn", "Sn", "Sn", "Sn", "Sn", "Sn", "Sn", "Sn", "Sn", "Sn", "Sn", "Sn", "Sn", "Sn", "Sn", "Sn", "Sn", "Sn", "Sn", "Sn", "Sn", "Sn", "Sn", "Sn", "Sn", "Sn", "Sn", "Sn", "Sn", "Sn", "Sn", "Sn", "Sn", "Sn", "Sn", "Sn", "Sn", "Sn", "Sn", "Sn"], "positions_A": [[0.34, 0.24, 25.615], [0.34, 1.91, 26.865], [0.339, 1.909, 28.599], [1.785, 1.075, 29.092], [0.34, 1.91, 24.364], [0.341, 1.91, 22.631], [1.786, 1.076, 22.139], [3.232, 0.24, 25.615], [3.231, 1.91, 26.865], [3.231, 1.91, 28.599], [4.677, 1.075, 29.092], [3.232, 1.91, 24.364], [3.232, 1.911, 22.63], [4.678, 1.076, 22.14], [1.786, 2.745, 25.615], [1.786, 4.414, 26.865], [1.785, 4.414, 28.599], [3.231, 3.579, 29.092], [1.786, 4.415, 24.364], [1.787, 4.415, 22.632], [3.232, 3.581, 22.14], [0.34, 5.249, 25.615], [0.34, 6.918, 26.865], [0.339, 6.918, 28.599], [1.785, 6.084, 29.092], [0.34, 6.919, 24.364], [0.341, 6.92, 22.631], [1.787, 6.085, 22.14], [6.123, 0.24, 25.615], [6.123, 1.91, 26.865], [6.123, 1.91, 28.599], [7.569, 1.075, 29.092], [6.124, 1.91, 24.364], [6.124, 1.911, 22.63], [7.57, 1.076, 22.14], [4.678, 2.745, 25.615], [4.677, 4.414, 26.865], [4.677, 4.414, 28.599], [6.123, 3.579, 29.092], [4.678, 4.414, 24.364], [4.678, 4.416, 22.63], [6.125, 3.58, 22.14], [3.232, 5.249, 25.615], [3.231, 6.918, 26.865], [3.231, 6.918, 28.599], [4.677, 6.084, 29.092], [3.232, 6.919, 24.364], [3.233, 6.92, 22.631], [4.678, 6.085, 22.14], [1.786, 7.754, 25.615], [1.785, 9.423, 26.865], [1.785, 9.423, 28.599], [3.231, 8.588, 29.092], [1.786, 9.423, 24.364], [1.787, 9.424, 22.63], [3.233, 8.589, 22.14], [0.34, 10.258, 25.614], [0.34, 11.927, 26.865], [0.339, 11.927, 28.599], [1.785, 11.092, 29.092], [0.34, 11.928, 24.364], [0.341, 11.928, 22.63], [1.787, 11.094, 22.14], [7.569, 2.744, 25.615], [7.569, 4.414, 26.865], [7.569, 4.414, 28.599], [9.015, 3.579, 29.092], [7.57, 4.414, 24.365], [7.57, 4.415, 22.632], [9.016, 3.58, 22.14], [6.123, 5.249, 25.615], [6.123, 6.918, 26.865], [6.123, 6.918, 28.599], [7.569, 6.084, 29.092], [6.124, 6.919, 24.364], [6.123, 6.92, 22.631], [7.57, 6.084, 22.14], [4.678, 7.753, 25.615], [4.677, 9.423, 26.865], [4.677, 9.423, 28.599], [6.123, 8.588, 29.092], [4.678, 9.423, 24.364], [4.678, 9.424, 22.631], [6.124, 8.589, 22.14], [3.232, 10.258, 25.615], [3.231, 11.927, 26.865], [3.231, 11.927, 28.599], [4.677, 11.092, 29.092], [3.232, 11.928, 24.364], [3.232, 11.928, 22.631], [4.679, 11.093, 22.14], [1.786, 12.762, 25.615], [1.785, 14.432, 26.865], [1.785, 14.432, 28.599], [3.231, 13.597, 29.092], [1.786, 14.432, 24.364], [1.786, 14.433, 22.631], [3.232, 13.598, 22.14], [7.569, 7.753, 25.615], [7.569, 9.423, 26.865], [7.569, 9.423, 28.599], [9.015, 8.588, 29.092], [7.57, 9.423, 24.364], [7.57, 9.424, 22.63], [9.016, 8.589, 22.14], [6.124, 10.258, 25.615], [6.123, 11.927, 26.865], [6.123, 11.927, 28.599], [7.569, 11.092, 29.092], [6.124, 11.928, 24.365], [6.124, 11.928, 22.632], [7.57, 11.094, 22.14], [4.678, 12.762, 25.615], [4.677, 14.432, 26.865], [4.677, 14.432, 28.599], [6.123, 13.597, 29.092], [4.678, 14.432, 24.365], [4.678, 14.433, 22.632], [6.124, 13.598, 22.14], [7.57, 12.762, 25.615], [7.569, 14.432, 26.865], [7.569, 14.432, 28.599], [9.015, 13.597, 29.092], [7.569, 14.432, 24.365], [7.571, 14.433, 22.632], [9.016, 13.598, 22.14], [0.125, 0.111, 18.568], [2.61, 2.264, 18.575], [5.087, 4.403, 18.575], [1.351, 8.701, 18.576], [7.562, 6.549, 18.572], [3.832, 10.839, 18.565], [6.314, 13.0, 18.569], [2.363, 5.799, 18.567], [4.836, 7.935, 18.577], [7.306, 10.091, 18.574], [3.589, 14.376, 18.567], [1.108, 12.228, 18.574], [6.08, 1.499, 18.568], [8.562, 3.641, 18.572], [3.097, 13.952, 15.67], [5.576, 1.072, 15.67], [8.055, 3.219, 15.67], [4.337, 7.512, 15.67], [1.858, 5.366, 15.67], [6.816, 9.659, 15.67], [0.619, 11.805, 15.67], [5.576, 4.829, 15.67], [8.055, 6.976, 15.67], [1.858, 9.122, 15.67], [6.815, 13.416, 15.67], [4.336, 11.269, 15.67], [0.618, 0.536, 15.67], [3.097, 2.683, 15.67], [6.195, 12.878, 12.773], [8.674, 15.024, 12.773], [2.477, 2.144, 12.773], [7.434, 6.438, 12.773], [4.955, 4.291, 12.773], [1.237, 8.584, 12.773], [3.716, 10.731, 12.773], [8.673, 3.755, 12.773], [2.476, 5.901, 12.773], [4.955, 8.048, 12.773], [1.237, 12.341, 12.773], [7.434, 10.195, 12.773], [3.716, 14.488, 12.773], [6.194, 1.608, 12.773], [0.617, 11.803, 9.875], [3.095, 13.95, 9.875], [5.574, 1.07, 9.875], [1.856, 5.363, 9.875], [8.053, 3.217, 9.875], [4.335, 7.51, 9.875], [6.814, 9.656, 9.875], [3.095, 2.68, 9.875], [5.574, 4.827, 9.875], [8.052, 6.974, 9.875], [4.334, 11.267, 9.875], [1.856, 9.12, 9.875], [6.813, 13.414, 9.875], [0.616, 0.534, 9.875], [3.714, 10.729, 7.007], [6.193, 12.875, 7.007], [8.672, 15.022, 7.007], [4.953, 4.289, 7.007], [2.475, 2.142, 7.007], [7.432, 6.436, 7.007], [1.235, 8.582, 7.007], [6.192, 1.606, 7.006], [8.671, 3.753, 7.006], [2.474, 5.899, 7.006], [7.432, 10.192, 7.006], [4.953, 8.046, 7.006], [1.235, 12.339, 7.006], [3.714, 14.486, 7.006]]}}], "run_times": ["starting structure from the learned potential PET-MAD, 2 runs (182 to 196 atoms): 105 to 131 s each on 16 vCPUs (AMD EPYC).", "r²SCAN+rVV10 relaxation in our DFT code, 2 runs (182 to 196 atoms): 533 to 1,051 s each on 60 vCPUs (AMD EPYC).", "r²SCAN+rVV10 single point in our DFT code, 2 runs (182 to 196 atoms): 244 to 452 s each on 60 vCPUs (AMD EPYC).", "r²SCAN+rVV10 single points on the whole and its two parts in our DFT code, 2 runs (182 to 196 atoms): 397 to 510 s each on 60 vCPUs (AMD EPYC)."]}